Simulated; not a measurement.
{"formula": "K2NaPuCl6", "space_group": "P2_1/c", "property": "magnetic ordering temperature, exchange couplings and magnons", "method": {"name": "r²SCAN+U (U = 1 eV on Pu) fit to collinear orders' energies, with a classical Monte Carlo", "program": "The DFT code and UppASD 6.0.2", "known_error": "Our tests had too few crystals with such spins to give its error."}, "notes": ["These values belong to the calculated collinear order, which may well not be the real one, and another order would have others.", "The couplings are from the energies of collinear orders, with the relaxed crystal held. 13 runs were made, in cells of up to 40 atoms. The k-meshes have 12 to 24 points.", "The remaining notes are on the crystal's structure and ground state.", "With spin–orbit coupling a gap in r²SCAN+U is usually too narrow, so it needn't be nearer the real one than the gap without.", "r²SCAN+U can choose the wrong magnetic order, or give one to a crystal that really has none."], "caution": "Some of these results are doubtful; see the notes after them.", "structure": {"cell": {"a": 7.256, "b": 7.712, "c": 12.617, "beta": 124.08}, "sites": [["K", "4e", 0.2205, 0.0757, 0.7474], ["Na", "2a", 0, 0, 0], ["Pu", "2d", 0.5, 0, 0.5], ["Cl", "4e", 0.1426, 0.1931, 0.4456], ["Cl", "4e", 0.2532, 0.702, 0.4427], ["Cl", "4e", 0.3639, 0.0363, 0.252]], "relaxed_in": "r²SCAN+U (U = 1 eV on Pu)", "starting_structure": "a calculated one from the Alexandria database"}, "values": {"curie_temperature_K": null}, "ground_state": {"method": "r²SCAN+U", "program": "dft", "energy_above_hull_meV_per_atom": 23, "magnetic_order": "ferromagnetic", "kind_of_order_is_decided_in_this_method": false}, "notes_on_the_results": {"notes": ["Because of the f moments of Pu, none of the figures below is given as a value.", "They are fitted to E = −Σ J e·e over pairs of unit vectors, so a positive J favours parallel spins. There are 4 couplings, out to 7.7 Å, which take in those of longer bonds. The fit misses the energies by 0.00 meV per spin, where those energies span 0.07 meV per spin. The spins are Pu 5.0 μB, by the orders' net moments. Spin–orbit coupling is left out, and the functional describes the f moments of Pu badly, so what follows may be far from the truth.", "No coupling reaches 0.01 meV, so its spins are as good as free, and there are no values.", "The remaining notes are on the crystal's structure and ground state.", "The ground state's moments on plutonium are the spins alone, without the orbital moments that spin–orbit coupling brings. The real moments on plutonium, and their order, may be quite different, or they may vanish.", "The magnetic order is undecided, since the lowest states are too close to rank with confidence. The spins lie 7.3 Å or more apart and hardly couple, so they would be paramagnetic at all but the lowest temperatures."]}, "run_times": {"this_property": ["r²SCAN+U single point, 13 runs (spin-polarised): from 18 s (20 atoms, 24 k-points) to 3.0 min (40 atoms, 12 k-points) on 16 vCPUs, summing to 17 min."]}}